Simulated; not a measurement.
{"formula": "Zr2Al4C5", "space_group": "R-3m", "property": "Bader charges", "method": {"name": "r²SCAN, with Bader's analysis of the density", "program": "our DFT code", "known_error": "In our tests on over 100 crystals, our DFT code's and VASP's mean charges of an element differed by 0.01 e in the median, and by about 0.3 e at most, in perchlorates, where our DFT code's match a calculation with all the electrons."}, "notes": ["Sites are numbered by element in the order of the structure's list, and are given only where an element's atoms differ by 0.05 e or more.", "A Bader charge is not an oxidation state: in a salt it's usually smaller, and in an alloy it also counts how the atoms share the space.", "Our own script averages the atoms' charges, and gives any maximum of the density on a bond between two like atoms of a non-metal or metalloid to those atoms.", "Electrons between the atoms, as in an electride, count as an atom's unless the density has a maximum there.", "The remaining notes are on the crystal's structure and ground state.", "A measured crystal that otherwise matches it is reported with a distortion to a lower symmetry, which the calculated one lacks."], "structure": {"cell": {"a": 3.342, "c": 41.013}, "sites": [["Zr", "6c", 0, 0, 0.3665], ["Al", "6c", 0, 0, 0.0891], ["Al", "6c", 0, 0, 0.1891], ["C", "3a", 0, 0, 0], ["C", "6c", 0, 0, 0.1363], ["C", "6c", 0, 0, 0.2662]], "relaxed_in": "r²SCAN", "starting_structure": "a calculated one from the Materials Project"}, "values": {"mean_charges_e": {"Zr": 2.03, "Al": 2.37, "C": -2.7}, "charges_of_unlike_sites_e": {"Al1": 2.34, "Al2": 2.39, "C1": -2.06, "C2": -3.1, "C3": -2.63}, "mean_basin_volumes_Å3": {"Zr": 11.4, "Al": 4.4, "C": 18.4}}, "ground_state": {"method": "r²SCAN", "program": "our DFT code", "energy_above_hull_meV_per_atom": 29, "magnetic_order": "none"}, "run_times": {"this_property": ["Our DFT code, r²SCAN single point with Bader charges (11 atoms, 675 k-points): 16 s on 4 vCPUs (AMD EPYC)."]}}